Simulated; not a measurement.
{"formula": "Ba3Cr2H12", "space_group": "P-3m1", "property": "magnetocrystalline anisotropy and orbital moments", "method": {"name": "r²SCAN with spin–orbit coupling, in the projected form, by second variation", "program": "dft", "known_error": "On insulators with first-row d³ or high-spin d⁵ ions in our tests, it missed the measured anisotropy by up to 0.35 meV per magnetic atom. On eight of those in the DFT code, second variation missed by up to 0.13 meV, which was half of that crystal's measured value, and gave the wrong sign for one with a tiny anisotropy. r²SCAN has no unique form for spins that can tilt. On 60 random magnets with small cells, in the DFT code but with older PAW data and coarser k-meshes, the spin–orbit part in its multicollinear form, which we trust less, differed from the projected form's by a median of 21%, and had the other sign for 6. In the projected form, second variation came within 10% of self-consistent runs for 56 of the 58 of those that had both."}, "notes": ["These values belong to the calculated collinear order, which may well not be the real one, and another order would have others.", "The anisotropy is for 0 K, and includes the dipolar energy. We haven't tested the orbital moments against measurements.", "The remaining notes are on the crystal's structure and ground state.", "r²SCAN can choose the wrong magnetic order, or give one to a crystal that really has none."], "caution": "Some of these results are doubtful; see the notes after them.", "structure": {"cell": {"a": 5.447, "c": 9.171}, "sites": [["Ba", "1a", 0, 0, 0], ["Ba", "2d", "1/3", "2/3", 0.3636], ["Cr", "2d", "1/3", "2/3", 0.7588], ["H", "6i", 0.1877, 0.8123, 0.6435], ["H", "6i", 0.4859, 0.5141, 0.8611]], "relaxed_in": "r²SCAN", "starting_structure": "a guess, made by putting other elements into another crystal's structure, and relaxing or resizing it with learned potentials"}, "values": {"anisotropy_constant_MJ_per_m3": -0.028, "anisotropy_energy_meV_per_magnetic_atom": -0.021, "easy_plane_at_right_angles_to": "c", "direction_is_clear_of_the_known_error": false, "orbital_moments_μB": {"spins along c": {"Cr": -0.018}, "spins along a": {"Cr": -0.018}}}, "ground_state": {"method": "r²SCAN", "program": "dft", "energy_above_hull_meV_per_atom": 11, "magnetic_order": "antiferromagnetic"}, "notes_on_the_results": {"notes": ["In the calculated order, spins are parallel out to 5.45 Å, and opposed in all of the Cr–Cr pairs at 5.69 Å and in none at 7.69 Å. The real crystal's pattern can be another.", "Spin–orbit coupling is added to the collinear state by second variation. In r²SCAN the spin moments within atomic spheres are Cr ±2.06 μB. Without spin–orbit coupling, and on a rough k-mesh, the gap is about 3.0 eV.", "The spins come out lying in the plane at right angles to c. Along c they cost 0.0208 meV per magnetic atom more, so K = −0.0282 MJ/m³. K is less than semilocal functionals usually miss by in an insulator, so which direction is easier isn't settled.", "In meV per magnetic atom, the energy along a less that along c is made of +0.0056 from spin–orbit coupling in second variation and −0.0264 from the dipolar fields between the atoms (without a sample's shape). Half the change in each element's spin–orbit energy is Ba −0.0067, Cr +0.0127, H +0.0000. That splits what two elements cause together equally between them, and would add up to the first part if second order were exact.", "Orbital moments are means over a site's atoms, projected on orthogonalised (Löwdin) atomic orbitals, in second variation, and positive where parallel to the atom's spin.", "The dipolar part is summed over the spin density of the run without spin–orbit coupling. It leaves out each atom's field on itself, taking an atom to be all the points that lie nearest to it. With touching spheres as the atoms, it would be −0.0265 meV per magnetic atom, in place of −0.0264.", "In its projected form, r²SCAN sees the spin density only along the direction that is being tested, so a tilt of the spins away from that direction has no exchange field.", "The finest k-mesh has 288 points, with a smearing of 0.05 eV. The directions are compared by their free energies at that smearing. The PAW data and the cutoff, of 561 eV, are the defaults of the DFT code.", "The remaining notes are on the crystal's structure and ground state.", "Without a U, the gap in r²SCAN of a compound with moments on an open d shell can be several times too narrow."]}, "run_times": {"this_property": ["r²SCAN single point (34 atoms, 36 k-points, spin-polarised): 16 s on 4 vCPUs (Intel Xeon).", "NumPy and SciPy, dipolar sum over the spin density: 35 s on 4 vCPUs (Intel Xeon).", "r²SCAN single point with force-theorem magnetic anisotropy, continued from the converged state, 2 runs (34 atoms, 36 k-points, spin-polarised): 51 s and 2.1 min (288-point k-mesh for the non-self-consistent bands) on 4 vCPUs (Intel Xeon).", "Together these used 15 vCPU-minutes."]}}